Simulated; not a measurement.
{"property": "binding of a point defect to a dislocation", "host": "CdTe", "host_structure": "zinc-blende", "dislocation": "30° Shockley partial", "burgers_vector": "1/6⟨112⟩, 2.68 Å long", "line": "⟨110⟩", "glide_plane": "{111}", "core": "Cd core", "form": "glide set, unreconstructed", "defect": "interstitial Ag", "series": ["Interstitials at the 30° Shockley partial (Cd core) in CdTe, by defect", "Interstitial Ag at the dislocations of CdTe, by dislocation"], "definition": "The defect's energy in the perfect crystal less that at its best place found at the core, each over the same cell without it, so that a positive value means attraction. The defect is defined by the atoms added and removed, and may take any shape. The main value has the Fermi level at the middle of each method's own gap, and on each side the charge that HSE06 makes stable there, among those found. The cores' own bands keep their filling.", "cell": "A periodic cell of 576 atoms, 18.5 Å long along the line, has two straight dislocations of opposite sign, joined by a ribbon of intrinsic stacking fault. Each lies 22 Å from the nearest other, and the cell was strained to cancel its mean stress, except along the line. The two cores are chemically unlike, and can carry opposite charges, which shifts each one's electrostatic potential. One dislocation takes the defect.", "method": "Plane-wave PAW DFT in our DFT code, at 0 K, with no vibrations or spin–orbit coupling. Every run has a cutoff of 330 eV (the middle of its fade, and below the program's default for many elements), with our DFT code's larger frozen core for Cd and Te, and Gaussian smearing of 0.01 eV. r²SCAN relaxed the structures, at its own lattice. The values in HSE06 and a dielectric-dependent r²SCAN hybrid (13.3% exact exchange, which is 1/ε∞ in r²SCAN) are single points on those. Each supercell's energy follows our DFT code's search for lower electronic states, magnetic ones included. The reference is a perfect supercell of 576 atoms with the same length along the line. Forces are under 0.02 eV/Å, at the k-point (¼, ¼, ¼). Charged cells have Kumagai and Oba's correction, with r²SCAN's static permittivity (a mean of 10.7), and the two cells are aligned by the potential at the atoms farthest from the cores. A charge counts only where our own test finds its carriers bound to the defect, and not spread through the cell or along a core. A carrier that only a hybrid's own relaxation would trap is missed.", "search": "At the core the learned potential PET-MAD made 96 relaxations, from unlike hollows and other places and from random leaps. At each charge of the main search another learned potential relaxed 76 starts. In 104 more in all, the interstitial had changed places with a near atom. DFT relaxed 16 structures: the lowest of those, and at other charges its own lowest, and some for their likeness to the crystal's best. The perfect crystal was searched likewise, with 6 in DFT.", "known_errors": "This kind of calculation missed its small check against measurements. In Si, r²SCAN binds neutral O 44% and neutral B 90% more strongly than measured, and neutral Au 53% more weakly, though measurements average over sites. A weaker check of sites, mostly against images of nitride alloys, passed with 9 of 10: in eight cases in GaN, AlN and diamond (four from one experiment) r²SCAN puts the solute on the observed side of the core, as its size alone would, and in GaN it picks the dislocation that gathers more Al, but not the one that gathers more Mg. Binding energies in other hosts, and the charge levels, are unchecked. In 15 repeats, a cell with 1.8 times the atoms changed r²SCAN's binding by 0.025 eV (3%) on average, and by up to 0.08 eV (20%) for a charged dopant in GaAs. In 5, a longer line changed it by 0.016 eV (1%) on average. In 29 random cases, two searches from different seeds, one twice as wide and neither with exchanges of atoms, gave main values within 0.05 eV in 25. For a vacancy and an interstitial in SiC they differed by 0.6 and 0.7 eV (19 and 66%). In 6 cases the energy at some charge differed by over 0.1 eV, so the other charges and the levels are less sure. On 67 bindings in 14 semiconductors, r²SCAN in VASP differed by 0.024 eV (2%) on average, and at most by 0.18 eV (43%), for Cu in InP. That leaves out five in which VASP ended in another spin state, and those in which it gave no value. In 58 tests of r²SCAN, PBEsol and RPBE on small cells, these settings gave forces within 0.5% of those at 600 eV with the default cores.", "doubts": ["A charged defect's binding here includes the electrostatic potential of a charged line, which depends on the distance to the other core, and in a real crystal on its screening.", "Some of these results are doubtful; see the notes after them."], "charge": {"at_the_core": 1, "in_the_perfect_crystal": 1}, "binding_energy_eV": {"r²SCAN": -0.17, "HSE06": -0.18, "dielectric-dependent r²SCAN hybrid": -0.18}, "agreement": "All find repulsion. They span 0.01 eV, or 6% of their mean size.", "by_charge": {"+3": {"r²SCAN at the core": "not calculated", "r²SCAN in the perfect crystal": "leaves holes in a band"}, "+1": {"r²SCAN at the core": "4 Te + 6 Cd at 2.87–3.47 Å, 0.0 μB", "r²SCAN in the perfect crystal": "4 Te + 6 Cd at 2.89–3.36 Å, 0.0 μB", "binding_eV": {"r²SCAN": -0.17, "HSE06": -0.18}}, "0": {"r²SCAN at the core": "4 Cd + 3 Te at 2.81–3.43 Å, 1.0 μB", "r²SCAN in the perfect crystal": "leaves electrons in a band"}, "−1": {"r²SCAN at the core": "4 Cd + 2 Te at 2.75–3.42 Å, 0.0 μB", "r²SCAN in the perfect crystal": "leaves electrons in a band"}, "−3": {"r²SCAN at the core": "leaves electrons in a band", "r²SCAN in the perfect crystal": "not calculated"}}, "charge_levels": {"about": "Transitions between the charges that count, in eV above the perfect crystal's valence edge, so with no shallow, hydrogen-like ones. HSE06 has only the charges that r²SCAN makes stable in or near its gap, at the core or in the crystal. The core's are given only within the window in which the clean core stays neutral, as judged by the clean array's bands and by opening or forming a bond to trap two carriers, with like trials of one.", "r²SCAN": {"crystal's_gap": 1.17, "in_the_perfect_crystal": "none found", "window": [0.36, 1.12], "at_the_core": {"+1/−1": 0.72}, "binding_eV_with_the_Fermi_level_at_the_window's_ends": [-0.17, 0.62]}, "HSE06": {"crystal's_gap": 1.52, "in_the_perfect_crystal": "none found", "window": [0.38, 1.46], "at_the_core": {"+1/−1": 1.06}, "binding_eV_with_the_Fermi_level_at_the_window's_ends": [-0.18, 0.62]}}, "by_place": {"about": "r²SCAN's binding at each unlike place that it relaxed, with the charge +1 there and in the perfect crystal.", "columns": ["x from the core's middle (Å)", "y", "the clean site's volume (% over the crystal's)", "nearest atoms", "binding (eV)"], "rows": [[-3.3, -5.9, 1.6, "4 Te + 6 Cd at 2.87–3.47 Å", -0.17], [0.8, -6.0, 2.1, "4 Te + 5 Cd at 2.84–3.54 Å", -0.19], [0.0, 6.4, -1.0, "4 Te + 3 Cd at 2.79–3.44 Å", -0.19], [-2.8, 1.8, -0.4, "4 Te + 5 Cd at 2.86–3.43 Å", -0.29], [-0.2, -2.0, 5.1, "4 Te + 4 Cd at 2.88–3.56 Å", -0.33], [4.2, -2.4, 1.3, "3 Te + 3 Cd at 2.76–3.24 Å", -0.34]]}, "structures_in_r²SCAN": {"about": "Of the main states. Atoms are given in Å from the guest, with z along the line, and at the core y normal to {111}. The crystal's nearest neighbours are 2.84 Å apart. An interstitial's clean site is the six nearest atoms of the clean cell. A Löwdin charge depends on its basis, and suits only a comparison of the two places.", "clean_core": {"period_ang": 4.64, "in_9.27_ang_of_line": {"rings_of_3_4_5_or_7_atoms": {}, "atoms_without_their_four_usual_neighbours": {"Cd bonded to 3 Te": 2}}, "shortest_and_longest_bonds_ang": {"Cd–Te": [2.75, 2.91]}, "least_and_greatest_bond_angle_deg": [93, 125]}, "at_the_core": {"ang_from_the_core's_middle": 6.7, "side": "away from the extra half-plane (stretched)", "clean_site's_Voronoi_volume_percent_over_the_crystal's": 1.6, "electron's_potential_energy_at_the_clean_site_over_the_far_atoms'_eV": -0.23, "nearest_atoms": "4 Te + 6 Cd at 2.87–3.47 Å", "host_atoms_that_moved_over_0.3_bonds": 0, "Lowdin_charge_e": 0.49, "moment_added_to_the_cell_muB": 0.0, "charge_correction_eV": 0.05, "atoms": ["Ag 0.00 0.00 0.00", "Te 0.00 -2.86 0.17", "Te -1.45 0.99 -2.32", "Te 2.74 1.06 0.11", "Te -1.42 0.99 2.38", "Cd 1.27 1.93 -2.28", "Cd -1.40 -1.93 -2.21", "Cd 2.73 -1.89 0.25", "Cd 1.31 1.92 2.44", "Cd -2.86 1.94 0.02", "Cd -1.40 -1.92 2.52"]}, "in_the_perfect_crystal": {"nearest_atoms": "4 Te + 6 Cd at 2.89–3.36 Å", "host_atoms_that_moved_over_0.3_bonds": 0, "Lowdin_charge_e": 0.49, "moment_added_to_the_cell_muB": 0.0, "charge_correction_eV": 0.06, "atoms": ["Ag 0.00 0.00 0.00", "Te 0.00 -2.89 -0.01", "Te -1.37 0.98 2.36", "Te 2.73 0.98 -0.01", "Te -1.36 0.98 -2.37", "Cd -1.36 -1.91 2.35", "Cd 2.73 -1.91 -0.01", "Cd -1.36 -1.92 -2.37", "Cd 1.37 1.94 2.35", "Cd -2.72 1.94 -0.01", "Cd 1.36 1.95 -2.37"]}}, "notes_on_the_results": {"doubts": ["The defect is hardly bound or is repelled, so the value is only that of the best place tried, 7 Å from the core's middle, and would tend to zero farther out."]}, "run_times": ["r²SCAN relaxation of the host alone in the dipole's cell, with a search for lower electronic states, in our DFT code (576 atoms): 81 s on one H200.", "a search of a defect's sites and shapes, with the learned potential PET-MAD, 2 runs (576 atoms): 336 to 342 s each on 16 vCPUs (AMD EPYC, Intel Xeon).", "r²SCAN relaxation of the defect in the dipole's cell, with a search for lower electronic states, in our DFT code, 16 runs (577 atoms): 90 to 344 s each on one H100.", "relaxations with a learned potential, and not DFT, 12 runs (577 atoms): 7 to 17 s each on one shared H100.", "r²SCAN relaxation of the host after the guest has left, in the dipole's cell, with a search for lower electronic states, in our DFT code, 2 runs (576 atoms): 74 to 92 s each on one H100.", "HSE06 single point of the defect in the dipole's cell, with a search for lower electronic states, in our DFT code, 2 runs (577 atoms): 170 to 171 s each on one H100.", "HSE06 single point of the host alone in the dipole's cell, with a search for lower electronic states, in our DFT code (576 atoms): 143 s on one H200.", "r²SCAN relaxation of carriers that the clean core traps, in the dipole's cell, with a search for lower electronic states, in our DFT code, 2 runs (576 atoms): 77 to 381 s each on one H200.", "r²SCAN relaxation of carriers that the clean core traps, in the dipole's cell, with a search for lower electronic states, in our DFT code, 4 runs (576 atoms): 81 to 231 s each on one H100.", "dielectric-dependent r²SCAN hybrid single point of the defect in the dipole's cell, with a search for lower electronic states, in our DFT code (577 atoms): 261 s on one H100.", "dielectric-dependent r²SCAN hybrid single point of the host alone in the dipole's cell, with a search for lower electronic states, in our DFT code (576 atoms): 204 s on one H200.", "r²SCAN relaxation of the host alone in the perfect supercell, with a search for lower electronic states, in our DFT code (576 atoms): 61 s on one H100.", "r²SCAN relaxation of the defect in the perfect supercell, with a search for lower electronic states, in our DFT code, 6 runs (577 atoms): 82 to 94 s each on one H100.", "HSE06 single point of the defect in the perfect supercell, with a search for lower electronic states, in our DFT code (577 atoms): 187 s on one H100.", "HSE06 single point of the host alone in the perfect supercell, with a search for lower electronic states, in our DFT code (576 atoms): 135 s on one H200.", "dielectric-dependent r²SCAN hybrid single point of the defect in the perfect supercell, with a search for lower electronic states, in our DFT code (577 atoms): 261 s on one H100.", "dielectric-dependent r²SCAN hybrid single point of the host alone in the perfect supercell, with a search for lower electronic states, in our DFT code (576 atoms): 201 s on one H200."]}